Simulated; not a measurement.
{"series": "X• + H₂O → X–OH + H (X is the site's own atom), at the dangling bond that H114 leaves in a stack of HfO₂/SiO₂ on Si(001), and in stacks of the same bonding, by the channel's share of Ge", "what_changes": "the channel's share of Ge", "about": "These values are gathered from the members' own records, and the series may have further members that aren't given here. A pair of members is compared in the methods that have both. The methods disagree on it if two put it in opposite orders, each by more than any stated margin, and it's otherwise too close to tell if one is within that margin. Signs are counted likewise. A percentage is null where the mean size is within the margin. Agreement between methods doesn't show that they're right.", "quantities": [{"quantity": "the barrier from the start, in eV", "methods_and_checks": ["Plane-wave PAW DFT, with waves that fade out about a cutoff of 510 eV and end at 561, the one k-point (¼, ¼, ¼) and 0.01 eV of Gaussian smearing. A learned potential proposed each route, and r²SCAN and HSE06 each relaxed its ends and its elastic band, unless a member's note says otherwise. The other hybrids are single points on HSE06's path, and the other functionals on r²SCAN's. Each member has its own lowest route, so the partner atoms can differ, as well as what the series changes. A route has a start and an end. Each is this route's own local minimum, with the reactants or the products side by side, and their lowest form can lie well under it. A site alone was relaxed once from the clean stack's structure, with no search for lower forms. Against 10 measured activation energies of H₂'s reaction with dangling bonds and of the H's loss, with zero-point terms, HSE06 was 0.35 eV off on average (16% of their size). That missed our marks, but beat predicting no change between like cases. The others' mean misses were: HISS 0.36 eV (17%), r²SCAN 0.39 eV (18%). At the Si and Ge of a channel, its barriers counted from H₂ in the gas were on average 0.33 eV too low (21%), and its energies to free an H atom 0.48 eV too high (18%). Some of the measured barriers count from H₂ dissolved in the oxide, which could move that first error by 0.1 eV (6%) either way. Those are all in Si, SiGe, SiC or SiO₂, and no other material's, passivant's or step's energy was checked."], "members": [{"member": "0%: a dangling bond on Si, backed by two Si and one O, with Si", "note": "In HSE06 the molecule starts bonded to Hf266, 1.14 eV under the separated parts, so the barrier from the start includes freeing it from there. In HSE06 and r²SCAN the H that is given off ends bonded to Si1, and not as a free atom.", "HSE06": 1.48, "HISS": 1.63, "LC-ωPBE": 1.63, "r²SCAN": 1.41, "r²SCAN+rVV10": 1.42, "RPBE": 1.23}, {"member": "25%: a dangling bond on Si, backed by two Ge and one O, with Si₀.₇₅Ge₀.₂₅", "note": "In HSE06 the molecule starts bonded to Hf266, 1.16 eV under the separated parts, so the barrier from the start includes freeing it from there. In HSE06 and r²SCAN the H that is given off ends bonded to Hf266, and not as a free atom. In HSE06 the path passes a well of at least 0.78 eV, so it is more than one step, and only one of its tops was climbed.", "HSE06": 1.82, "HISS": 1.96, "LC-ωPBE": 1.92, "r²SCAN": 1.77, "r²SCAN+rVV10": 1.78, "RPBE": 1.69}, {"member": "50%: a dangling bond on Si, backed by one Ge, one O and one Si, with Si₀.₅Ge₀.₅", "note": "In HSE06 the molecule starts bonded to Hf266, 1.17 eV under the separated parts, so the barrier from the start includes freeing it from there. In HSE06 and r²SCAN the H that is given off ends bonded to Si1, and not as a free atom. In r²SCAN the path passes a well of at least 0.49 eV, so it is more than one step, and only one of its tops was climbed.", "HSE06": 1.44, "HISS": 1.6, "LC-ωPBE": 1.6, "r²SCAN": 1.38, "r²SCAN+rVV10": 1.39, "RPBE": 1.22}], "agreement": {"margin": 0.05, "all methods": {"on_each_member's_sign": {"agree": 3, "disagree": 0}, "on_each_pair's_order": {"agree": 2, "disagree": 0, "too_close_to_tell": 1}}, "HISS against HSE06": {"on_each_member's_sign": {"agree": 3, "disagree": 0}, "on_each_pair's_order": {"agree": 2, "disagree": 0, "too_close_to_tell": 1}, "mean_difference": 0.15, "mean_absolute_difference_as_percent_of_the_mean_size": 9.5, "mean_absolute_difference_in_changes_between_members_as_percent_of_their_mean_size": 5.3}, "LC-ωPBE against HSE06": {"on_each_member's_sign": {"agree": 3, "disagree": 0}, "on_each_pair's_order": {"agree": 2, "disagree": 0, "too_close_to_tell": 1}, "mean_difference": 0.137, "mean_absolute_difference_as_percent_of_the_mean_size": 8.6, "mean_absolute_difference_in_changes_between_members_as_percent_of_their_mean_size": 15.8}, "r²SCAN against HSE06": {"on_each_member's_sign": {"agree": 3, "disagree": 0}, "on_each_pair's_order": {"agree": 2, "disagree": 0, "too_close_to_tell": 1}, "mean_difference": -0.06, "mean_absolute_difference_as_percent_of_the_mean_size": 3.8, "mean_absolute_difference_in_changes_between_members_as_percent_of_their_mean_size": 5.3}, "r²SCAN+rVV10 against HSE06": {"on_each_member's_sign": {"agree": 3, "disagree": 0}, "on_each_pair's_order": {"agree": 2, "disagree": 0, "too_close_to_tell": 1}, "mean_difference": -0.05, "mean_absolute_difference_as_percent_of_the_mean_size": 3.2, "mean_absolute_difference_in_changes_between_members_as_percent_of_their_mean_size": 5.3}, "RPBE against HSE06": {"on_each_member's_sign": {"agree": 3, "disagree": 0}, "on_each_pair's_order": {"agree": 2, "disagree": 0, "too_close_to_tell": 1}, "mean_difference": -0.2, "mean_absolute_difference_as_percent_of_the_mean_size": 12.7, "mean_absolute_difference_in_changes_between_members_as_percent_of_their_mean_size": 31.6}}}, {"quantity": "the reverse barrier, in eV", "methods_and_checks": ["Plane-wave PAW DFT, with waves that fade out about a cutoff of 510 eV and end at 561, the one k-point (¼, ¼, ¼) and 0.01 eV of Gaussian smearing. A learned potential proposed each route, and r²SCAN and HSE06 each relaxed its ends and its elastic band, unless a member's note says otherwise. The other hybrids are single points on HSE06's path, and the other functionals on r²SCAN's. Each member has its own lowest route, so the partner atoms can differ, as well as what the series changes. A route has a start and an end. Each is this route's own local minimum, with the reactants or the products side by side, and their lowest form can lie well under it. A site alone was relaxed once from the clean stack's structure, with no search for lower forms. Against 10 measured activation energies of H₂'s reaction with dangling bonds and of the H's loss, with zero-point terms, HSE06 was 0.35 eV off on average (16% of their size). That missed our marks, but beat predicting no change between like cases. The others' mean misses were: HISS 0.36 eV (17%), r²SCAN 0.39 eV (18%). At the Si and Ge of a channel, its barriers counted from H₂ in the gas were on average 0.33 eV too low (21%), and its energies to free an H atom 0.48 eV too high (18%). Some of the measured barriers count from H₂ dissolved in the oxide, which could move that first error by 0.1 eV (6%) either way. Those are all in Si, SiGe, SiC or SiO₂, and no other material's, passivant's or step's energy was checked."], "members": [{"member": "0%: a dangling bond on Si, backed by two Si and one O, with Si", "note": "In HSE06 the molecule starts bonded to Hf266, 1.14 eV under the separated parts, so the barrier from the start includes freeing it from there. In HSE06 and r²SCAN the H that is given off ends bonded to Si1, and not as a free atom.", "HSE06": 1.61, "HISS": 1.79, "LC-ωPBE": 1.85, "r²SCAN": 1.59, "r²SCAN+rVV10": 1.55, "RPBE": 1.31}, {"member": "50%: a dangling bond on Si, backed by one Ge, one O and one Si, with Si₀.₅Ge₀.₅", "note": "In HSE06 the molecule starts bonded to Hf266, 1.17 eV under the separated parts, so the barrier from the start includes freeing it from there. In HSE06 and r²SCAN the H that is given off ends bonded to Si1, and not as a free atom. In r²SCAN the path passes a well of at least 0.49 eV, so it is more than one step, and only one of its tops was climbed.", "HSE06": 1.61, "HISS": 1.79, "LC-ωPBE": 1.87, "r²SCAN": 1.62, "r²SCAN+rVV10": 1.59, "RPBE": 1.33}], "agreement": {"margin": 0.05, "all methods": {"on_each_member's_sign": {"agree": 2, "disagree": 0}, "on_each_pair's_order": {"agree": 0, "disagree": 0, "too_close_to_tell": 1}}, "HISS against HSE06": {"on_each_member's_sign": {"agree": 2, "disagree": 0}, "on_each_pair's_order": {"agree": 0, "disagree": 0, "too_close_to_tell": 1}, "mean_difference": 0.18, "mean_absolute_difference_as_percent_of_the_mean_size": 11.2, "mean_absolute_difference_in_changes_between_members_as_percent_of_their_mean_size": null}, "LC-ωPBE against HSE06": {"on_each_member's_sign": {"agree": 2, "disagree": 0}, "on_each_pair's_order": {"agree": 0, "disagree": 0, "too_close_to_tell": 1}, "mean_difference": 0.25, "mean_absolute_difference_as_percent_of_the_mean_size": 15.5, "mean_absolute_difference_in_changes_between_members_as_percent_of_their_mean_size": null}, "r²SCAN against HSE06": {"on_each_member's_sign": {"agree": 2, "disagree": 0}, "on_each_pair's_order": {"agree": 0, "disagree": 0, "too_close_to_tell": 1}, "mean_difference": -0.005, "mean_absolute_difference_as_percent_of_the_mean_size": 0.9, "mean_absolute_difference_in_changes_between_members_as_percent_of_their_mean_size": null}, "r²SCAN+rVV10 against HSE06": {"on_each_member's_sign": {"agree": 2, "disagree": 0}, "on_each_pair's_order": {"agree": 0, "disagree": 0, "too_close_to_tell": 1}, "mean_difference": -0.04, "mean_absolute_difference_as_percent_of_the_mean_size": 2.5, "mean_absolute_difference_in_changes_between_members_as_percent_of_their_mean_size": null}, "RPBE against HSE06": {"on_each_member's_sign": {"agree": 2, "disagree": 0}, "on_each_pair's_order": {"agree": 0, "disagree": 0, "too_close_to_tell": 1}, "mean_difference": -0.29, "mean_absolute_difference_as_percent_of_the_mean_size": 18.0, "mean_absolute_difference_in_changes_between_members_as_percent_of_their_mean_size": null}}}, {"quantity": "the reaction energy, in eV", "methods_and_checks": ["Plane-wave PAW DFT, with waves that fade out about a cutoff of 510 eV and end at 561, the one k-point (¼, ¼, ¼) and 0.01 eV of Gaussian smearing. A learned potential proposed each route, and r²SCAN and HSE06 each relaxed its ends and its elastic band, unless a member's note says otherwise. The other hybrids are single points on HSE06's path, and the other functionals on r²SCAN's. Each member has its own lowest route, so the partner atoms can differ, as well as what the series changes. A route has a start and an end. Each is this route's own local minimum, with the reactants or the products side by side, and their lowest form can lie well under it. A site alone was relaxed once from the clean stack's structure, with no search for lower forms. Against 10 measured activation energies of H₂'s reaction with dangling bonds and of the H's loss, with zero-point terms, HSE06 was 0.35 eV off on average (16% of their size). That missed our marks, but beat predicting no change between like cases. The others' mean misses were: HISS 0.36 eV (17%), r²SCAN 0.39 eV (18%). At the Si and Ge of a channel, its barriers counted from H₂ in the gas were on average 0.33 eV too low (21%), and its energies to free an H atom 0.48 eV too high (18%). Some of the measured barriers count from H₂ dissolved in the oxide, which could move that first error by 0.1 eV (6%) either way. Those are all in Si, SiGe, SiC or SiO₂, and no other material's, passivant's or step's energy was checked."], "members": [{"member": "0%: a dangling bond on Si, backed by two Si and one O, with Si", "note": "In HSE06 the molecule starts bonded to Hf266, 1.14 eV under the separated parts, so the barrier from the start includes freeing it from there. In HSE06 and r²SCAN the H that is given off ends bonded to Si1, and not as a free atom.", "HSE06": -0.13, "HISS": -0.16, "LC-ωPBE": -0.22, "r²SCAN": -0.18, "r²SCAN+rVV10": -0.13, "RPBE": -0.08}, {"member": "50%: a dangling bond on Si, backed by one Ge, one O and one Si, with Si₀.₅Ge₀.₅", "note": "In HSE06 the molecule starts bonded to Hf266, 1.17 eV under the separated parts, so the barrier from the start includes freeing it from there. In HSE06 and r²SCAN the H that is given off ends bonded to Si1, and not as a free atom. In r²SCAN the path passes a well of at least 0.49 eV, so it is more than one step, and only one of its tops was climbed.", "HSE06": -0.16, "HISS": -0.19, "LC-ωPBE": -0.27, "r²SCAN": -0.23, "r²SCAN+rVV10": -0.2, "RPBE": -0.11}], "agreement": {"margin": 0.05, "all methods": {"on_each_member's_sign": {"agree": 2, "disagree": 0}, "on_each_pair's_order": {"agree": 0, "disagree": 0, "too_close_to_tell": 1}}, "HISS against HSE06": {"on_each_member's_sign": {"agree": 2, "disagree": 0}, "on_each_pair's_order": {"agree": 0, "disagree": 0, "too_close_to_tell": 1}, "mean_difference": -0.03, "mean_absolute_difference_as_percent_of_the_mean_size": 20.7, "mean_absolute_difference_in_changes_between_members_as_percent_of_their_mean_size": null}, "LC-ωPBE against HSE06": {"on_each_member's_sign": {"agree": 2, "disagree": 0}, "on_each_pair's_order": {"agree": 0, "disagree": 0, "too_close_to_tell": 1}, "mean_difference": -0.1, "mean_absolute_difference_as_percent_of_the_mean_size": 69.0, "mean_absolute_difference_in_changes_between_members_as_percent_of_their_mean_size": null}, "r²SCAN against HSE06": {"on_each_member's_sign": {"agree": 2, "disagree": 0}, "on_each_pair's_order": {"agree": 0, "disagree": 0, "too_close_to_tell": 1}, "mean_difference": -0.06, "mean_absolute_difference_as_percent_of_the_mean_size": 41.4, "mean_absolute_difference_in_changes_between_members_as_percent_of_their_mean_size": null}, "r²SCAN+rVV10 against HSE06": {"on_each_member's_sign": {"agree": 2, "disagree": 0}, "on_each_pair's_order": {"agree": 0, "disagree": 0, "too_close_to_tell": 1}, "mean_difference": -0.02, "mean_absolute_difference_as_percent_of_the_mean_size": 13.8, "mean_absolute_difference_in_changes_between_members_as_percent_of_their_mean_size": null}, "RPBE against HSE06": {"on_each_member's_sign": {"agree": 2, "disagree": 0}, "on_each_pair's_order": {"agree": 0, "disagree": 0, "too_close_to_tell": 1}, "mean_difference": 0.05, "mean_absolute_difference_as_percent_of_the_mean_size": 34.5, "mean_absolute_difference_in_changes_between_members_as_percent_of_their_mean_size": null}}}, {"quantity": "the top's height over the separated reactants, with the site neutral, any molecule in the gas and any carrier at the band edge of the material that each member names, in eV", "methods_and_checks": ["Plane-wave PAW DFT, with waves that fade out about a cutoff of 510 eV and end at 561, the one k-point (¼, ¼, ¼) and 0.01 eV of Gaussian smearing. A learned potential proposed each route, and r²SCAN and HSE06 each relaxed its ends and its elastic band, unless a member's note says otherwise. The other hybrids are single points on HSE06's path, and the other functionals on r²SCAN's. Each member has its own lowest route, so the partner atoms can differ, as well as what the series changes. A route has a start and an end. Each is this route's own local minimum, with the reactants or the products side by side, and their lowest form can lie well under it. A site alone was relaxed once from the clean stack's structure, with no search for lower forms. Against 10 measured activation energies of H₂'s reaction with dangling bonds and of the H's loss, with zero-point terms, HSE06 was 0.35 eV off on average (16% of their size). That missed our marks, but beat predicting no change between like cases. The others' mean misses were: HISS 0.36 eV (17%), r²SCAN 0.39 eV (18%). At the Si and Ge of a channel, its barriers counted from H₂ in the gas were on average 0.33 eV too low (21%), and its energies to free an H atom 0.48 eV too high (18%). Some of the measured barriers count from H₂ dissolved in the oxide, which could move that first error by 0.1 eV (6%) either way. Those are all in Si, SiGe, SiC or SiO₂, and no other material's, passivant's or step's energy was checked."], "members": [{"member": "0%: a dangling bond on Si, backed by two Si and one O, with Si", "note": "In HSE06 the molecule starts bonded to Hf266, 1.14 eV under the separated parts, so the barrier from the start includes freeing it from there. In HSE06 and r²SCAN the H that is given off ends bonded to Si1, and not as a free atom.", "HSE06": 0.34, "HISS": 0.36, "LC-ωPBE": 0.44, "r²SCAN": 0.06, "r²SCAN+rVV10": -0.15, "RPBE": 0.57}, {"member": "25%: a dangling bond on Si, backed by two Ge and one O, with Si₀.₇₅Ge₀.₂₅", "note": "In HSE06 the molecule starts bonded to Hf266, 1.16 eV under the separated parts, so the barrier from the start includes freeing it from there. In HSE06 and r²SCAN the H that is given off ends bonded to Hf266, and not as a free atom. In HSE06 the path passes a well of at least 0.78 eV, so it is more than one step, and only one of its tops was climbed.", "HSE06": 0.66, "HISS": 0.66, "LC-ωPBE": 0.71, "r²SCAN": 0.4, "r²SCAN+rVV10": 0.19, "RPBE": 0.98}, {"member": "50%: a dangling bond on Si, backed by one Ge, one O and one Si, with Si₀.₅Ge₀.₅", "note": "In HSE06 the molecule starts bonded to Hf266, 1.17 eV under the separated parts, so the barrier from the start includes freeing it from there. In HSE06 and r²SCAN the H that is given off ends bonded to Si1, and not as a free atom. In r²SCAN the path passes a well of at least 0.49 eV, so it is more than one step, and only one of its tops was climbed.", "HSE06": 0.27, "HISS": 0.3, "LC-ωPBE": 0.39, "r²SCAN": 0.01, "r²SCAN+rVV10": -0.21, "RPBE": 0.5}], "agreement": {"margin": 0.05, "all methods": {"on_each_member's_sign": {"agree": 1, "disagree": 2}, "on_each_pair's_order": {"agree": 2, "disagree": 0, "too_close_to_tell": 1}}, "HISS against HSE06": {"on_each_member's_sign": {"agree": 3, "disagree": 0}, "on_each_pair's_order": {"agree": 3, "disagree": 0}, "mean_difference": 0.0167, "mean_absolute_difference_as_percent_of_the_mean_size": 3.9, "mean_absolute_difference_in_changes_between_members_as_percent_of_their_mean_size": 7.7}, "LC-ωPBE against HSE06": {"on_each_member's_sign": {"agree": 3, "disagree": 0}, "on_each_pair's_order": {"agree": 2, "disagree": 0, "too_close_to_tell": 1}, "mean_difference": 0.09, "mean_absolute_difference_as_percent_of_the_mean_size": 21.3, "mean_absolute_difference_in_changes_between_members_as_percent_of_their_mean_size": 17.9}, "r²SCAN against HSE06": {"on_each_member's_sign": {"agree": 2, "disagree": 0, "too_close_to_tell": 1}, "on_each_pair's_order": {"agree": 2, "disagree": 0, "too_close_to_tell": 1}, "mean_difference": -0.267, "mean_absolute_difference_as_percent_of_the_mean_size": 63.0, "mean_absolute_difference_in_changes_between_members_as_percent_of_their_mean_size": 5.1}, "r²SCAN+rVV10 against HSE06": {"on_each_member's_sign": {"agree": 1, "disagree": 2}, "on_each_pair's_order": {"agree": 3, "disagree": 0}, "mean_difference": -0.48, "mean_absolute_difference_as_percent_of_the_mean_size": 113.4, "mean_absolute_difference_in_changes_between_members_as_percent_of_their_mean_size": 5.1}, "RPBE against HSE06": {"on_each_member's_sign": {"agree": 3, "disagree": 0}, "on_each_pair's_order": {"agree": 3, "disagree": 0}, "mean_difference": 0.26, "mean_absolute_difference_as_percent_of_the_mean_size": 61.4, "mean_absolute_difference_in_changes_between_members_as_percent_of_their_mean_size": 23.1}}}]}